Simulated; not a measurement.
{"formula": "LuCu6O8", "space_group": "Fm-3m", "property": "magnetic ordering temperature, exchange couplings and magnons", "method": {"name": "r²SCAN linear response, with a classical Monte Carlo", "program": "The DFT code and UppASD 6.0.2"}, "notes": ["These values belong to the calculated collinear order, which may well not be the real one, and another order would have others.", "The spins are turned slightly, with all the electrons free to relax, and the energy is mapped on E = −Σ J e·e over pairs of unit vectors, so a positive J favours parallel spins.", "The model leaves out anisotropy, which can hold a collinear order against a small gain.", "The Curie–Weiss temperature is much rougher than an ordering temperature, and can have the wrong sign where couplings compete.", "A coupling's neighbours are the number of such pairs that an atom of its first site has, on average.", "The remaining notes are on the crystal's structure and ground state.", "Without a U, r²SCAN can turn an insulating oxide or halide with moments into a metal.", "r²SCAN can give a metal moments that are too large, or that the real one lacks, and can choose the wrong order."], "caution": "Some of these results are doubtful; see the notes after them.", "values": {"curie_temperature_K": null, "mean_field_temperature_K": null, "curie_weiss_temperature_K": -140, "model_keeps_the_order": false, "magnon_bandwidth_meV": null, "mean_spins_with_what_they_induce_μB": {"Cu": 0.61}, "chief_couplings": [{"pair": "Cu–Cu", "distance_Å": 3.25, "neighbours": 4, "spins": "opposed", "J_meV": -5.77}, {"pair": "Cu–Cu", "distance_Å": 3.25, "neighbours": 2, "spins": "parallel", "J_meV": -1.04}, {"pair": "Cu–Cu", "distance_Å": 3.25, "neighbours": 2, "spins": "parallel", "J_meV": 0.7}, {"pair": "Cu–Cu", "distance_Å": 4.59, "neighbours": 4, "spins": "opposed", "J_meV": -0.91}, {"pair": "Cu–Cu", "distance_Å": 4.59, "neighbours": 2, "spins": "opposed", "J_meV": 0.52}, {"pair": "Cu–Cu", "distance_Å": 5.62, "neighbours": 12, "spins": "67% opposed", "J_meV": -1.24}, {"pair": "Cu–Cu", "distance_Å": 5.62, "neighbours": 4, "spins": "parallel", "J_meV": -0.34}, {"pair": "Cu–Cu", "distance_Å": 6.49, "neighbours": 12, "spins": "parallel", "J_meV": {"from": -0.91, "to": 1.16}}, {"pair": "Cu–Cu", "distance_Å": 7.26, "neighbours": 4, "spins": "opposed", "J_meV": -0.26}, {"pair": "Cu–Cu", "distance_Å": 7.26, "neighbours": 4, "spins": "parallel", "J_meV": -0.15}, {"pair": "Cu–Cu", "distance_Å": 7.26, "neighbours": 8, "spins": "half opposed", "J_meV": -0.08}, {"pair": "Cu–Cu", "distance_Å": 8.59, "neighbours": 32, "spins": "half opposed", "J_meV": {"from": -0.17, "to": 0.15}}, {"pair": "Cu–Cu", "distance_Å": 9.19, "neighbours": 2, "spins": "parallel", "J_meV": -0.33}, {"pair": "Cu–Cu", "distance_Å": 9.19, "neighbours": 2, "spins": "parallel", "J_meV": 0.31}, {"pair": "Cu–Cu", "distance_Å": 9.19, "neighbours": 2, "spins": "parallel", "J_meV": -0.09}]}, "structure": {"cell": {"a": 9.185}, "sites": [["Lu", "4a", 0, 0, 0], ["Cu", "24d", 0, 0.25, 0.25], ["O", "32f", 0.1432, 0.1432, 0.1432]], "relaxed_in": "r²SCAN", "starting_structure": "a calculated one, made by putting other elements into a structure from the Materials Project or the Crystallography Open Database and relaxing it with the learned potential PET-OMat"}, "ground_state": {"method": "r²SCAN", "program": "dft", "energy_above_hull_meV_per_atom": 44, "magnetic_order": "ferrimagnetic"}, "notes_on_the_results": {"notes": ["An oxide or a halide without a gap is often a false metal, whose couplings can be far from the real crystal's.", "In this calculation it is a metal. The moment on O (0.19 μB) counts as induced, and not as a spin. Induced moments are by Hirshfeld's partitioning.", "All of one atom's couplings add up to: Cu +34.1 meV. In such a sum each counts as positive where it favours this order. The model fades them out between 12 and 24 Å, and each sum is of the faded ones, though the chief couplings are given whole. Pairs that the crystal's symmetry relates have different couplings in this order, which no Heisenberg model on a rigid lattice would give. One cause may be that the order strains the cell, so that the pairs' lengths differ from those listed by up to 0.03 Å. The couplings are therefore averaged for all but the magnons, and then add up to: Cu +5.10 meV. In the model, parallel spins lie 22 meV per spin above this order, with the structure held.", "Cooled in UppASD, the model ends in a spiral or canted state, 8.8 meV per spin below this order. That gain is 77.5% of the cooled state's energy. In that state the Cu–Cu pairs at 3.25 Å that are parallel in this order have a mean cosine of −0.50, and the Cu–Cu pairs at 5.62 Å that are parallel in this order have a mean cosine of −0.50.", "In a classical Monte Carlo (UppASD) the cooled state orders at 68 K, against 88 K in mean field. Since that state isn't the collinear order that was calculated, neither of its temperatures is given as a value. Couplings from small turns may not hold so far from the calculated order, so they suggest only that turning some spins would lower it. Moments this small change their size as they turn, which the model leaves out, so the temperatures may be wrong by a factor of two or more. In a ferrimagnet the Curie–Weiss temperature describes only the susceptibility far above the transition, and says little about the transition itself.", "The response is on a k-mesh of 512 points, with a smearing of 0.1 eV.", "A metal's distant couplings converge slowly. In our test on 142 metals of up to 16 atoms, by the force theorem, a k-mesh 1.5 times as fine, with the couplings faded out by 36 Å, changed the mean-field temperature by a median 1%. It changed those stiffnesses and magnon speeds that we would give as values by a median 3%, and one in ten by over 14%, and it reversed the order's stability against small turns in 9 of the metals.", "The remaining notes are on the crystal's structure and ground state.", "In its magnetic order, a distortion strains the crystal by up to 0.4% and shifts atoms by up to 0.02 Å, which is averaged out in the structure that is given."]}, "run_times": {"this_property": ["r²SCAN single point (15 atoms, 108 k-points, spin-polarised, light settings): 11 s on 4 vCPUs (AMD EPYC).", "r²SCAN single point with exchange couplings (15 atoms, 8×8×8 k-mesh, spin-polarised): 3.4 min on 16 vCPUs (Intel Xeon).", "UppASD, classical Heisenberg Monte Carlo temperature scan with the model's ground state and spin waves (6 spins and 5,310 couplings per cell, supercells of some thousands of spins): 6.7 min on 4 vCPUs (AMD EPYC).", "Together these used 81 vCPU-minutes."]}}